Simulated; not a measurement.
{"material": "amorphous Si₃₅Te₆₅", "nominal_atomic_percent": {"Si": 35.0, "Te": 65.0}, "how_its_cells_were_made": "A learned potential (a NEP) cooled 6 melts of about 100 atoms (starting temperature 1200 K) at 0.7 K/ps, under 0.3 GPa, and another, PET-MAD, annealed them. VASP, in r²SCAN+rVV10 without spin, then relaxed each glass's atoms and volume at 0 K. The melts were cooled under a load, which was chosen to bring six trial glasses near their measured densities. So fast a quench leaves more disorder than a real glass has, and the composition may really crystallise or unmix.", "cell": "Number 2 of 6. One cell's values scatter about the glass's.", "atoms_in_the_cell": {"Si": 35, "Te": 65}, "structure": {"method": "A learned potential's quench, last relaxed in r²SCAN+rVV10 by our DFT code.", "cubic_cell_side_angstrom": 15.199, "positions_angstrom": {"Si": [[12.21, 9.83, 1.61], [11.73, 7.02, 9.32], [5.7, 3.22, 0.58], [3.55, 9.38, 8.5], [7.1, 14.98, 0.13], [9.25, 9.84, 7.43], [7.78, 4.22, 3.17], [2.58, 7.91, 1.71], [2.44, 3.41, 10.22], [9.78, 10.57, 4.38], [1.07, 1.67, 11.06], [12.26, 5.73, 5.85], [15.1, 1.1, 4.08], [11.29, 8.37, 13.08], [12.34, 6.22, 3.53], [8.44, 12.44, 1.47], [10.18, 6.88, 2.79], [6.5, 0.31, 7.28], [4.8, 1.96, 7.65], [0.41, 13.18, 11.39], [2.36, 10.96, 14.29], [6.36, 12.12, 9.2], [9.94, 5.64, 6.4], [12.69, 15.15, 11.23], [1.87, 6.73, 9.34], [10.15, 9.22, 2.5], [2.04, 4.69, 12.18], [13.24, 2.59, 4.11], [7.45, 3.08, 5.28], [1.13, 12.95, 5.61], [11.44, 4.84, 12.44], [1.48, 13.4, 2.08], [4.44, 9.83, 14.33], [0.17, 11.46, 2.44], [3.62, 5.77, 13.58]], "Te": [[4.37, 7.04, 9.03], [0.28, 10.7, 4.82], [2.17, 5.74, 0.47], [0.61, 6.65, 11.52], [11.7, 13.22, 10.04], [13.56, 4.36, 2.33], [5.34, 0.4, 13.63], [13.03, 12.22, 1.98], [9.19, 3.38, 7.13], [10.58, 1.09, 12.02], [9.14, 13.68, 14.55], [6.19, 11.37, 13.62], [5.28, 4.03, 6.25], [5.84, 4.58, 13.67], [1.06, 8.95, 8.45], [4.57, 7.7, 5.03], [11.33, 10.78, 6.39], [2.5, 1.03, 7.05], [9.37, 5.02, 1.28], [4.0, 10.18, 6.15], [0.79, 9.6, 0.67], [2.07, 12.44, 7.86], [8.37, 0.23, 8.98], [4.84, 2.6, 10.11], [7.97, 2.07, 1.0], [5.37, 4.74, 2.56], [4.38, 11.0, 10.31], [10.79, 0.44, 1.69], [4.31, 8.0, 12.59], [14.12, 1.47, 9.76], [5.8, 13.1, 6.94], [10.96, 1.6, 4.18], [7.61, 9.94, 5.56], [12.34, 4.68, 10.04], [2.04, 2.37, 4.64], [3.01, 13.64, 4.05], [9.32, 7.28, 8.29], [12.64, 6.44, 13.96], [13.47, 3.62, 6.4], [9.16, 5.7, 11.77], [4.79, 9.03, 1.53], [6.19, 13.49, 1.93], [12.09, 9.05, 10.75], [8.36, 6.48, 4.58], [2.1, 7.08, 4.05], [14.11, 14.27, 13.13], [2.57, 13.35, 15.02], [14.4, 14.63, 5.82], [9.89, 12.93, 3.49], [8.83, 7.9, 13.39], [6.83, 14.03, 10.81], [13.25, 7.5, 7.34], [0.83, 2.78, 13.34], [8.5, 10.76, 9.62], [13.76, 8.19, 2.87], [14.42, 12.6, 9.17], [1.11, 10.84, 12.08], [2.42, 14.7, 10.99], [7.26, 0.62, 4.89], [1.5, 4.51, 8.16], [12.2, 10.37, 14.32], [8.24, 9.96, 0.98], [3.94, 1.42, 0.58], [11.61, 2.79, 13.89], [15.16, 0.21, 1.72]]}}, "density": {"method": "The volume that VASP's r²SCAN+rVV10 gave after the learned potential's quench.", "known_error": "It was about 4% under the measured density in 32 chalcogenide glasses and films.", "g_per_cm3": 4.39}, "thermal_conductivity": {"method": "Calculated by the harmonic theory of Allen and Feldman, in r²SCAN+rVV10 without spin, by our plane-wave PAW DFT code. That relaxed the cell's atoms again at its volume, to 0.003 eV/Å, and found its force constants by perturbation theory, at 300 eV and Γ. They were interpolated to 4×4×4 wavevectors, with the long-ranged forces of the Born charges. A mode's diffusivity sums its couplings to the others by the heat flux, and we gave that sum's delta function a Gaussian's standard deviation of 0.34 meV, which is four spacings of the lower half of the modes. The modes have Bose–Einstein statistics, and the structure is frozen at every temperature. Anharmonicity, the long free paths of sound waves, any electrons' heat and a film's interfaces are left out.", "known_error": "It usually reads low, and it failed its check on changes. For about 35 chalcogenide glasses and films at room temperature, it gave a median of about 0.75 of the measured value, and 0.6 to 1.15 for eight in ten. Most bulk selenides read about 0.7, as did Ge₂Sb₂Te₅, the best-measured film, while one laboratory's films and two Te-rich glasses mostly read high. It followed the changes among bulk Ge–Ga–Se glasses, but among like tellurides it did worse than assuming none. Other temperatures are unchecked, and many such glasses soften or crystallise below 600 K.", "at_300_k_w_per_m_k": 0.122, "along_x_y_and_z_at_300_k_w_per_m_k": [0.0965, 0.153, 0.117], "by_temperature_w_per_m_k": {"100 K": 0.107, "150 K": 0.115, "200 K": 0.118, "250 K": 0.121, "300 K": 0.122, "400 K": 0.123, "500 K": 0.124, "600 K": 0.125}}, "dielectric_response": {"method": "Perturbation theory in r²SCAN+rVV10 by our DFT code, on one shifted k-point, with the ions' part from the harmonic modes at Γ. One soft mode can dominate that part in a cell.", "known_error": "These weren't checked against measurements, and defect levels in a quenched cell's gap can inflate them. In 99 chalcogenide cells the electronic constant was a median 6% above that of a method in VASP, and the static one 9%. In this cell, the program warned that the k-points may be too few for this response.", "electronic_dielectric_constant": 9.54, "static_dielectric_constant": 13.0, "mean_born_charges_e": {"Si": 1.63, "Te": -0.88}}, "run_times": ["r²SCAN+rVV10 relaxation, perturbation theory with a field and Allen–Feldman sums in our DFT code (100 atoms): 916 s on 16 vCPUs (AMD EPYC)."]}